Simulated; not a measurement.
{"formula": "Sr2Pd4Sn3As", "space_group": "P-4m2", "property": "relaxed structure and formation energy", "method": {"name": "r²SCAN", "program": "dft", "known_error": "On alloys and other crystals with few anions or none in our tests, it missed measured formation enthalpies by 0.05 eV per atom and volumes by 1.5% on average. Its competing phases and elements may have used any of our builds. Put on one zero, their energies agreed within 0.13 meV per atom in nine of ten, but about one magnetic run in fifty ended in another state."}, "notes": ["A learned potential took the relaxation's first steps, and DFT finished it. No distortion of lower symmetry was looked for, except any that an order of spins or orbitals brings, so the crystal may be unstable against one.", "The values with spin–orbit coupling rest on a further run, with no atom moved. All the others leave it out.", "The hull is built from a list of measured and predicted phases of these elements, in the same method. Most of those were relaxed by a learned potential and then loosely by DFT, which in a few left the potential's cell as it was.", "In our tests the cohesive energies of 22 transition metals missed by 0.4 eV per atom on average, and a compound carries its elements' errors in proportion.", "The states at the Fermi level are averaged over about 0.1 eV.", "A label such as Pd1 counts that element's sites, in the structure's order.", "Our list of phases has no other structure of this formula, so none was compared.", "r²SCAN puts grey tin, the reference for Sn, about 0.1 eV per atom too far below white tin, the metal (against the real difference in Mehl et al., arXiv:2010.07168). So a metal's formation energy can be about 0.1 eV too high for each Sn atom, as our fit to measured intermetallics also finds, with a wide scatter. That changes its energy above the hull only where elemental Sn is a competing phase."], "structure": {"cell": {"a": 4.664, "c": 10.422}, "sites": [["Sr", "2g", 0, 0.5, 0.2548], ["Pd", "1a", 0, 0, 0], ["Pd", "1b", 0.5, 0.5, 0], ["Pd", "2g", 0, 0.5, 0.6205], ["Sn", "1c", 0.5, 0.5, 0.5], ["Sn", "2g", 0, 0.5, 0.8769], ["As", "1d", 0, 0, 0.5]], "relaxed_in": "r²SCAN", "before_relaxation": {"source": "a calculated one from the Alexandria database", "space_group": "P-4m2", "cell": {"a": 4.654, "c": 10.717}, "sites": [["Sr", "2g", 0, 0.5, 0.2541], ["Pd", "1a", 0, 0, 0], ["Pd", "1b", 0.5, 0.5, 0], ["Pd", "2g", 0, 0.5, 0.6252], ["Sn", "1c", 0.5, 0.5, 0.5], ["Sn", "2g", 0, 0.5, 0.8758], ["As", "1d", 0, 0, 0.5]]}}, "values": {"formation_energy_eV_per_atom": -0.737, "energy_above_hull_meV_per_atom": 61, "cohesive_energy_eV_per_atom": 4.0, "band_gap_eV": 0.0, "states_at_fermi_level_per_eV_per_atom": 0.44, "unenhanced_sommerfeld_coefficient_mJ_per_K2_per_mol_of_atoms": 1.03, "density_g_per_cm3": 7.56, "volume_Å3_per_atom": 22.67, "magnetic_order": "none", "formation_energy_with_spin_orbit_eV_per_atom": -0.734, "band_gap_with_spin_orbit_eV": 0.0, "states_at_fermi_level_with_spin_orbit_per_eV_per_atom": 0.44, "dimensions_of_bonding": 3, "is_polar": false, "nearest_neighbours_Å": {"Pd–As": 2.65, "Pd–Sn": 2.65, "Sr–Sn": 3.46}, "neighbours": {"Sr": "6 Sn (2 at 3.46 and 4 at 3.57 Å), 2 As at 3.46 Å and 8 Pd (4 at 3.53 and 4 at 3.54 Å) [1 more Sn at 3.94 Å]", "Pd1 and Pd2": "4 Sn at 2.66 Å, 4 Pd at 3.30 Å and 4 Sr at 3.53 Å", "Pd3": "3 Sn (2 at 2.65 and 1 at 2.67 Å), 2 As at 2.65 Å and 4 Sr at 3.54 Å", "Sn1": "4 Pd at 2.65 Å and 4 Sr at 3.46 Å", "Sn2": "5 Pd (4 at 2.66 and 1 at 2.67 Å) and 4 Sr at 3.57 Å [1 more Sr at 3.94 Å]", "As": "4 Pd at 2.65 Å and 4 Sr at 3.46 Å"}, "lowest_mixture_of_other_formulas": [{"formula": "SrPd2Sn2", "space_group": "P2_1/m", "share_of_atoms": 0.5, "formation_energy_eV_per_atom": -0.747, "structure_is_from": "OQMD"}, {"formula": "SrPdAs", "space_group": "I4_1md", "share_of_atoms": 0.3, "formation_energy_eV_per_atom": -1.082, "structure_is_from": "OQMD"}, {"formula": "PdSn", "space_group": "Pnma", "share_of_atoms": 0.2, "formation_energy_eV_per_atom": -0.503, "structure_is_from": "the Materials Project"}], "energy_above_that_mixture_meV_per_atom": 61}, "notes_on_the_results": {"notes": ["The formation energy is relative to fcc Sr (ferromagnetic in r²SCAN, unlike the real metal; the moments lower that metal by about 8 meV per Sr atom), fcc Pd (ferromagnetic in r²SCAN, unlike the real metal; the moments lower that metal by about 10 meV per Pd atom), grey Sn and black As (not its usual form).", "No lower state came from starting with parallel spins."]}, "run_times": {"relaxation_and_ground_state": ["The learned potential PET-MAD, first guess at the structure, which DFT may not use (10 atoms): 13 s on 4 vCPUs (Intel Xeon).", "r²SCAN single point, 5 runs (10 atoms): from 15 s (144 k-points, light settings) to 29 s (384 k-points) on 4 vCPUs (AMD EPYC), summing to 1.7 min.", "r²SCAN relaxation (10 atoms, 192 k-points, 5 steps): 12 s on 16 vCPUs (AMD EPYC).", "r²SCAN single point with band energies (10 atoms, 196 k-points, bands at 121 k-points): 46 s on 16 vCPUs (Intel Xeon).", "r²SCAN single point with density of states (10 atoms, 147 k-points, 1,176-point k-mesh for the density of states): 17 s on 16 vCPUs (AMD EPYC).", "r²SCAN+SOC single point with density of states (10 atoms, 147 k-points, 1,176-point k-mesh for the density of states): 85 s on 16 vCPUs (Intel Xeon).", "Together these used 50 vCPU-minutes."]}}